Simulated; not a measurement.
{"series": "Splitting the dimer of BFZ2, in the gas", "what_changes": "the ligand Z", "about": "These values are gathered from the members' own records, and the series may have further members that aren't given here. A pair of members is compared in the methods that have both. The methods disagree on it if two put it in opposite orders, each by more than any stated margin, and it's otherwise too close to tell if one is within that margin. Signs are counted likewise. A percentage is null where the mean size is within the margin. Agreement between methods doesn't show that they're right.", "quantities": [{"quantity": "the reaction's enthalpy at 298 K, in kJ/mol", "methods_and_checks": ["Single points, in Gaussian bases, on PBE0-D3(BJ) structures, with shared vibrational and spin–orbit terms. CCSD(T) is in a triple-zeta basis, with MP2's correction to quadruple zeta. A member may never have been made. The check that follows covers only the members that are marked as within it. On 20 measured enthalpies of splitting dimers (halides of Li, Na, K, Al, Ga, In, Sn and Fe, and Al2Me6), ωB97M-V is off by a mean of 5 kJ/mol (3.1%), and passes the marks that were set beforehand."], "members": [{"member": "BH2F (Z = H)", "note": "The dimer is bridged by 2 H.", "ωB97M-V": 58.8, "PBE0-D3(BJ)": 84.3, "r²SCAN-D4": 84.6, "ωB97M(2)": 57.6, "CCSD(T)": 54.8}, {"member": "BMe2F (Z = Me)", "note": "The lowest dimer found is a loose pair, with no bonded bridge.", "ωB97M-V": 11.9, "PBE0-D3(BJ)": 9.5, "r²SCAN-D4": 12.4, "ωB97M(2)": 10.6, "CCSD(T)": 11.9}, {"member": "BFCl2 (Z = Cl)", "note": "The lowest dimer found is a loose pair, with no bonded bridge.", "ωB97M-V": 7.3, "PBE0-D3(BJ)": 6.2, "r²SCAN-D4": 6.5, "ωB97M(2)": 5.6, "CCSD(T)": 5.7}], "agreement": {"margin": 4.0, "all methods": {"on_each_member's_sign": {"agree": 3, "disagree": 0}, "on_each_pair's_order": {"agree": 2, "disagree": 0, "too_close_to_tell": 1}}, "PBE0-D3(BJ) against ωB97M-V": {"on_each_member's_sign": {"agree": 3, "disagree": 0}, "on_each_pair's_order": {"agree": 2, "disagree": 0, "too_close_to_tell": 1}, "mean_difference": 7.33, "mean_absolute_difference_as_percent_of_the_mean_size": 37.2, "mean_absolute_difference_in_changes_between_members_as_percent_of_their_mean_size": 54.2}, "r²SCAN-D4 against ωB97M-V": {"on_each_member's_sign": {"agree": 3, "disagree": 0}, "on_each_pair's_order": {"agree": 3, "disagree": 0}, "mean_difference": 8.5, "mean_absolute_difference_as_percent_of_the_mean_size": 34.7, "mean_absolute_difference_in_changes_between_members_as_percent_of_their_mean_size": 51.7}, "ωB97M(2) against ωB97M-V": {"on_each_member's_sign": {"agree": 3, "disagree": 0}, "on_each_pair's_order": {"agree": 3, "disagree": 0}, "mean_difference": -1.4, "mean_absolute_difference_as_percent_of_the_mean_size": 5.4, "mean_absolute_difference_in_changes_between_members_as_percent_of_their_mean_size": 1.0}, "CCSD(T) against ωB97M-V": {"on_each_member's_sign": {"agree": 3, "disagree": 0}, "on_each_pair's_order": {"agree": 3, "disagree": 0}, "mean_difference": -1.87, "mean_absolute_difference_as_percent_of_the_mean_size": 7.2, "mean_absolute_difference_in_changes_between_members_as_percent_of_their_mean_size": 7.8}}}]}